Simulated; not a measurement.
{"formula": "Ca7ZrN6", "space_group": "Ibam", "property": "spin–orbit splittings at the band edges", "method": {"name": "r²SCAN with spin–orbit coupling", "program": "dft", "known_error": "In our tests on 11 semiconductors with no atom heavier than tellurium, r²SCAN's split-off energies were typically 5% under the measured ones (in Carrier and Wei, arXiv:cond-mat/0403409), while its gaps are usually too narrow, and its spin splittings have had only one test against measurement (Sakano et al., arXiv:1205.3005)."}, "notes": ["The bands, and so the gap, were made self-consistent with spin–orbit coupling, with no atom moved.", "The crystal has an inversion, which with time reversal keeps every level twofold, so no band's spins are split.", "Coordinates of k are in the reciprocal axes of the conventional cell.", "The remaining notes are on the crystal's structure and ground state.", "The gap in r²SCAN is typically 20 to 30% too narrow, by our tests."], "structure": {"cell": {"a": 6.361, "b": 11.737, "c": 12.959}, "sites": [["Ca", "4a", 0, 0, 0.25], ["Ca", "8j", 0.2173, 0.0431, 0], ["Ca", "16k", 0.1125, 0.2724, 0.1217], ["Zr", "4b", 0.5, 0, 0.25], ["N", "8j", 0.1218, 0.8433, 0], ["N", "16k", 0.2003, 0.3914, 0.3286]], "relaxed_in": "r²SCAN", "starting_structure": "a calculated one from the Materials Project"}, "values": {"r²SCAN_gap_without_the_coupling_eV": 1.6, "r²SCAN_gap_with_the_coupling_eV": 1.59, "valence_top_at": "near k = (0, 0.83, 0)", "conduction_bottom_at": "Γ", "valence_spin_splitting_meV": 0, "valence_spin_splitting_coefficient_α_eV_Å": 0, "conduction_spin_splitting_meV": 0, "conduction_spin_splitting_coefficient_α_eV_Å": 0}, "ground_state": {"method": "r²SCAN", "program": "dft", "energy_above_hull_meV_per_atom": 58, "magnetic_order": "none"}, "notes_on_the_results": {"notes": ["Without the coupling, neither edge is a threefold level that lies clear of the other bands, so no split-off energy is given."]}, "run_times": {"this_property": ["r²SCAN+SOC single point with band energies (28 atoms, 24 k-points, with a search for the band edges over many further k-points): 26 s on 16 vCPUs (AMD EPYC)."]}}